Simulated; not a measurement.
{"fragment": "CH3OH", "formula": "CH4O", "face": "Co(0001)", "about": "Part of a network of reactions for the thermal atomic layer deposition of Co on itself. The slab was cut from the crystal at rev-vdW-DF2's lattice (a = 2.478, c = 4.003 Å), and is 6.0 Å thick, with its lowest 50% of atoms held. It's a magnet in rev-vdW-DF2, with up to 1.7 μB on an atom, and the learned potentials that proposed its structures take no spin. In rev-vdW-DF2's tests of this slab with Cl, CO and an adatom, a finer k-mesh than the energies' moved an energy of adsorption by up to 0.02 eV (1.2%), a wider cell (where the site was the same) by 0.01 eV (0.7%), and more held layers by 0.02 eV (0.9%), where the percentages are of those energies' mean size. r²SCAN+rVV10 makes the clean slab a stronger magnet than rev-vdW-DF2 does (1.80 μB an atom against 1.67), and can stand apart on it: counted from CH₄ and H₂, it puts a C atom 0.67 eV higher, against at most 0.13 on the pure metals without spin.", "method": "Plane-wave PAW DFT. rev-vdW-DF2 made the structures and vibrations, from starts that learned potentials proposed, and r²SCAN+rVV10, optB88-vdW and RPBE are single points on those structures. optB88-vdW is close kin to rev-vdW-DF2, so their agreement shows little, and RPBE has no dispersion, so it binds large fragments too weakly. A star marks what is adsorbed. Each fragment is alone in its cell on a clean face, where a film that grows is crowded and rough. Energies are electronic, with no zero-point energy unless they say so. The slab is Co64, with its lowest 32 atoms held, in a cell of 0.85 nm² by 22.5 Å, with a dipole correction. Its k-mesh is 2×2 shifted for structures and 3×3 shifted for energies, which are extrapolated from a Gaussian smearing of 0.2 eV. Each energy had a search for lower electronic states. rev-vdW-DF2's also tested for a magnet, and the other methods have spin only where it found one. Free molecules and solids were relaxed in rev-vdW-DF2 too, in cells and meshes of their own, and each method has one cutoff for them and the slab. Atoms count as bonded within 1.22 times the sum of their covalent radii plus 0.1 Å, and hollows of different stacking aren't told apart. Wavenumbers are with the slab held still, so by the reduced mass the stretch of a bond to one of its atoms is too low, by up to about half where that atom is much the lighter.", "search": "The learned potential PET-MAD relaxed 40 starts, which were made by docking it at random sites. It then tried 16 changes to the lowest. Another learned potential relaxed 96 more starts. DFT relaxed 5 of the proposed structures.", "known_errors": ["Against 9 binding energies of H, O and small molecules on Ru, Rh and Ir, derived from measurements, the mean absolute error was 0.33 eV (29% of the mean size) in rev-vdW-DF2, 0.49 (43%) in r²SCAN+rVV10, 0.33 (29%) in optB88-vdW and 0.29 (25%) in RPBE. In rev-vdW-DF2, all of them were too strong. RPBE's error is mostly that of NH₃ and two alkanes, which it binds too weakly or not at all. In rev-vdW-DF2, 7 differences between them of over 0.2 eV (0.61 on average) were 25% off, and 100% had the right sign. So rev-vdW-DF2 missed our pass mark (0.2 eV and 25%, with differences under 50% off and 85% right in sign). Trends between faces are barely tested. No measured case had a halogen, a precursor or a large ligand, or was on Mo or a compound.", "A random 75 early fragments were searched again, about three times as hard and from another seed. In rev-vdW-DF2 that found a state over 0.1 eV lower (3% of a mean formation energy) in 6 of them, by at most 0.8 eV. The larger ones among them had had about 50 to 65 starts on PET-MAD, where later ones have 112."], "adsorption_energy_eV": {"reaction": "CH3OH(g) → CH3OH*", "rev-vdW-DF2": -0.57, "r²SCAN+rVV10": -0.7, "optB88-vdW": -0.61, "RPBE": 0.0, "range": "0.70 eV, 149% of their mean size (0.13 eV without RPBE)", "signs": "too near zero to tell"}, "formation_energy_eV": {"reaction": "CH4(g) + H2O(g) → CH3OH* + H2(g)", "rev-vdW-DF2": 0.6, "r²SCAN+rVV10": 0.58, "optB88-vdW": 0.54, "RPBE": 1.29, "range": "0.75 eV, 100% of their mean size (0.06 eV without RPBE)", "signs": "agree"}, "desorption": {"about": "Whole, by detailed balance with an ideal gas, assuming that every collision sticks with no barrier, on 15 sites a nm². It may react sooner. The adsorbate's atoms vibrate harmonically on a rigid slab, with imaginary modes and those under 50 cm⁻¹ raised to that, which understates the entropy of what is loosely bound.", "°C": [200, 300, 400], "rev-vdW-DF2_zero_point_change_on_adsorbing_eV": 0.04, "free_energy_of_adsorption_at_10_Pa_eV": {"rev-vdW-DF2": [0.59, 0.82, 1.04], "r²SCAN+rVV10": [0.46, 0.69, 0.91], "optB88-vdW": [0.55, 0.78, 1.0]}, "log10_rate_constant_per_s": {"rev-vdW-DF2": [10.5, 11.3, 11.9], "r²SCAN+rVV10": [9.1, 10.2, 10.9], "optB88-vdW": [10.0, 11.0, 11.6], "range": [1.4, 1.1, 1.0]}, "unbound_at_this_structure_or_too_weakly_bound_for_a_rate_in": ["RPBE"]}, "in_rev-vdW-DF2": {"bonded": "O to 1 Co", "bonds_to_the_slab_Å": {"O5–Co(s)": [2.15]}, "own_bonds_Å": {"C1–H2": 1.1, "C1–H3": 1.1, "C1–H4": 1.1, "C1–O5": 1.45, "O5–H6": 0.98}, "bader_charge_e": -0.0, "bader_charges_e": {"C1": 0.44, "H2": 0.02, "H3": 0.02, "H4": 0.04, "O5": -1.07, "H6": 0.55}, "work_function_eV": {"clean": 5.21, "with_it": 4.3}, "d_band_centre_of_the_bonded_atoms_when_clean_eV": -1.39, "moment_of_the_cell_μB": {"clean": 106.89, "with_it": 106.76}, "largest_move_of_a_slab_atom_Å": 0.11, "wavenumbers_cm-1": "51 74 82 152 168 233 441 954 1036 1126 1296 1410 1432 1441 2928 3004 3039 3564", "structure_Å": "C1 0.00 0.00 3.12; H2 0.28 0.17 4.17; H3 -1.02 0.37 2.93; H4 0.05 -1.07 2.89; O5 0.96 0.64 2.25; H6 0.97 1.61 2.43; Co(s) 0.85 0.56 0.11"}, "run_times": ["a search for a fragment's poses with the learned potential PET-MAD (70 atoms): 255 s on 16 vCPUs (Intel Xeon).", "relaxations with a learned potential, and not DFT (70 atoms): 10 s on one shared H100.", "rev-vdW-DF2 relaxation of a slab, 6 runs (64 to 70 atoms): 82 to 299 s each on 16 vCPUs (AMD EPYC, Intel Xeon).", "rev-vdW-DF2 single point on a slab, with a search for lower electronic states, 3 runs (64 to 70 atoms): 136 to 294 s each on 16 vCPUs (AMD EPYC, Intel Xeon).", "r²SCAN+rVV10 single point on a slab, with a search for lower electronic states, 2 runs (64 to 70 atoms): 241 to 311 s each on 16 vCPUs (AMD EPYC).", "optB88-vdW single point on a slab, with a search for lower electronic states, 2 runs (64 to 70 atoms): 173 to 277 s each on 16 vCPUs (AMD EPYC, Intel Xeon).", "RPBE single point on a slab, with a search for lower electronic states, 2 runs (64 to 70 atoms): 124 to 218 s each on 16 vCPUs (AMD EPYC, Intel Xeon).", "rev-vdW-DF2 force constants of an adsorbate by finite differences in the DFT code (70 atoms): 730 s on 16 vCPUs (AMD EPYC)."]}